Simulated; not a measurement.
{"material": "amorphous Hf₅₉Si₃₀Zr₁₁ oxide", "nominal_atomic_percent": {"Hf": 19.67, "O": 66.67, "Si": 10.0, "Zr": 3.67}, "how_its_cells_were_made": "The learned potential PET-MAD-S 1.6 cooled 6 melts of about 100 atoms (starting temperature 4300 to 4400 K) at 95 to 98 K/ps, with its pressure corrected to DFT's, to 45% of their starting temperature, and then to 300 K in a few ps. VASP, in r²SCAN+rVV10 without spin, then relaxed each glass's atoms and volume at 0 K. Springs kept the hot anions from pairing. So fast a quench leaves more disorder than a real glass has, and the composition may really crystallise or unmix.", "cells": 6, "density": {"method": "The volume that VASP's r²SCAN+rVV10 gave after the learned potential's quench.", "known_error": "It was 4% from the measured density (root mean square) in 45 oxide glasses and dense films.", "g_per_cm3": 6.79}, "thermal_conductivity": {"method": "Calculated by the harmonic theory of Allen and Feldman, in r²SCAN+rVV10 without spin, by our plane-wave PAW DFT code. That relaxed each cell's atoms again at its volume, to 0.003 eV/Å, and found its force constants by perturbation theory, at 500 eV and Γ. They were interpolated to 4×4×4 wavevectors, with the long-ranged forces of the Born charges. A mode's diffusivity sums its couplings to the others by the heat flux, and we gave that sum's delta function a Gaussian's standard deviation of 1.2 to 1.3 meV, which is four spacings of the lower half of the modes. The modes have Bose–Einstein statistics, and the structure is frozen at every temperature. Anharmonicity, the long free paths of sound waves, any electrons' heat and a film's interfaces are left out.", "known_error": "It usually reads low, and it failed its check on films. For about 55 bulk oxide glasses at room temperature, it gave a median 0.8 of the measured value, and 0.65 to 1.1 for eight in ten. About a quarter of those were measured as diffusivities, which we multiplied by our own heat capacities. For 19 oxide and nitride films the median was 0.8 too, but that range was 0.5 to 1.6, and it predicted the changes between one laboratory's films no better than assuming none. In–Zn and In–Ga–Zn oxides read 0.45 to 0.75, and no oxide of Hf or Zr could be checked. Other temperatures are nearly unchecked, and the cold values can be much lower still, as Si₃N₄'s was at 100 K.", "numerical_tests": "In tests on three to fourteen oxide cells each, other k-points, a higher cutoff or HSE06 moved the value at 300 K by under 2%. Twice the atoms moved Al₂O₃'s by 2%, and SiO₂'s by −1 ± 8%. VASP's force constants, with our own sum, agreed within 3% in two cells.", "at_300_k_w_per_m_k": 0.704, "its_standard_error_over_the_cells": 0.01, "by_cell_at_300_k_w_per_m_k": {"1": 0.667, "2": 0.679, "3": 0.709, "4": 0.701, "5": 0.745, "6": 0.72}, "thermal_diffusivity_at_300_k_mm2_per_s": 0.306, "by_temperature_w_per_m_k": {"100 K": 0.351, "150 K": 0.481, "200 K": 0.579, "250 K": 0.651, "300 K": 0.704, "400 K": 0.773, "500 K": 0.813, "600 K": 0.838}}, "minimum_thermal_conductivity": {"method": "Cahill and Pohl's formula, for comparison, with the speeds of sound from Voigt's averages of VASP's r²SCAN+rVV10 elastic constants. For those a learned potential proposed how the ions follow a strain.", "known_error": "For about 75 oxides and nitrides, the value at 300 K was a median 1.0 times the measured one, and 0.7 to 1.6 for eight in ten. Such cells' Young's moduli average about a fifth under the measured ones, so the speeds are probably a tenth low.", "longitudinal_and_transverse_speeds_km_per_s": [4.76, 2.6], "at_300_k_w_per_m_k": 0.92, "at_high_temperature_w_per_m_k": 1.0}, "thermodynamics": {"method": "Our harmonic sums over the same r²SCAN+rVV10 modes of our DFT code, at constant volume.", "known_error": "They weren't checked against measurements. They leave out anharmonicity, expansion, the glass transition and the configurational entropy.", "heat_capacity_j_per_g_k": {"100 K": 0.137, "150 K": 0.207, "200 K": 0.262, "250 K": 0.306, "300 K": 0.339, "400 K": 0.384, "500 K": 0.412, "600 K": 0.43}, "vibrational_entropy_at_300_k_j_per_k_and_mole_of_atoms": 18.3, "zero_point_energy_mev_per_atom": 78.6}, "vibrations": {"method": "Our sums over the same harmonic r²SCAN+rVV10 modes and Allen–Feldman diffusivities of our DFT code, with the cells pooled. A participation ratio is 1 where all atoms share a mode's energy equally.", "known_error": "They weren't checked against measurements. In four cells of various glasses, VASP's wavenumbers agreed within about 5 cm⁻¹ (root mean square). So small a cell describes the lowest band poorly, and overstates a localised mode's participation ratio.", "columns": ["per cent of the modes", "their mean diffusivity in mm²/s", "per cent of the conductivity at 300 K", "their mean participation ratio at Γ", "per cent of the infrared intensity at Γ, by the Born charges of every cell"], "by_wavenumber_per_cm": {"0 to 100": [8.6, 0.548, 21.6, 0.21, 0.6], "100 to 200": [17.0, 0.348, 26.2, 0.3, 3.8], "200 to 300": [14.5, 0.249, 14.9, 0.36, 10.1], "300 to 400": [13.5, 0.263, 13.0, 0.35, 16.9], "400 to 500": [12.5, 0.265, 10.5, 0.32, 15.4], "500 to 600": [10.7, 0.244, 7.0, 0.29, 13.4], "600 to 700": [6.3, 0.259, 3.6, 0.23, 6.8], "700 to 800": [4.6, 0.168, 1.4, 0.13, 5.1], "800 to 900": [3.7, 0.135, 0.7, 0.1, 7.9], "900 to 1000": [4.8, 0.136, 0.7, 0.1, 9.2], "1000 to 1100": [3.0, 0.172, 0.4, 0.08, 7.9], "1100 to 1200": [0.9, 0.117, 0.1, 0.03, 2.9]}}, "dielectric_response": {"method": "Perturbation theory in r²SCAN+rVV10 by our DFT code, on a shifted 2×2×2 mesh, with the ions' part from the harmonic modes at Γ. One soft mode can dominate that part in a cell, so these are medians over every cell.", "known_error": "These weren't themselves checked against measurements. In 356 oxide cells both constants were a median 2% above those of a method in VASP, whose static constant erred by about 25% against measured oxides. That one was 1.6 to 1.8 times too high for five of nine films with much La or Zr, and only 0.4 to 0.6 of the four highest measured constants, those of Nb₂O₅, SrTa₂O₆, LaLuO₃ and a bismuth borate.", "electronic_dielectric_constant": 3.69, "static_dielectric_constant": 13.8, "mean_born_charges_e": {"Hf": 4.8, "O": -2.23, "Si": 3.58, "Zr": 4.89}}, "run_times": ["r²SCAN+rVV10 relaxation, perturbation theory with a field and Allen–Feldman sums in our DFT code, 6 runs (99 to 102 atoms): 579 to 796 s each on 16 vCPUs (AMD EPYC)."]}